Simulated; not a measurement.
{"property": "migration barrier, by several methods", "host": "LaAlO3", "host_structure": "rhombohedral", "defect": "interstitial W", "charge": 2, "unpaired_electrons": 2, "definition": "The highest point of the lowest path that was found on which the guest can travel without end in at least one direction, counted from the defect's lowest form (a form is a relaxed local minimum), at a fixed charge and spin. As for diffusion in equilibrium, the path needn't pass through that form, though a guest that starts there has to get out of it first. The guest may take a host atom's site while that atom stays beside it (within 3.3 Å for the lowest form, unless the path has a lower one, and about 4.7 Å on the way, or 0.3 Å more in the larger cell). It leaves out the energy to form the defect, and any trapping at others. That path is r²SCAN's, for travel along [1 2 -1]. A rough first look in r²SCAN tried the charges +6, +5, +4, +3 and +2. This one was taken as the lowest of those over part of the gap. It needn't be the stable one at a given Fermi level.", "in_every_method": "The structures are r²SCAN's, in fixed supercells on the host's r²SCAN lattice, and the other methods' values are at those. A method shares the doubts of those that it builds on. There is no zero-point, thermal or spin–orbit term, and the two functionals have no added dispersion term. The number of unpaired electrons is held. A charged cell has a uniform background, and no correction, which would nearly cancel in a barrier.", "check_against_measurements": "The only measured barriers of interstitials in oxides were of H, Li and He in TiO₂, SnO₂ and In₂O₃. The methods agreed far better with each other than with those. The search can miss a lower form or path, which no later method would mend, and a measured barrier can include trapping or be along a harder direction.", "methods": [{"method": "r²SCAN", "program": "dft", "how": "Plane-wave PAW DFT, on the host's r²SCAN lattice, with the supercell fixed and all atoms free. Forms were relaxed from many starts and joined by climbing-image elastic bands, in r²SCAN at 420 eV, in 80 sites with one mean-value k-point. The search then went on from its low forms and hops in 270 sites with the Γ point. In all it took 229 relaxations and 192 bands in r²SCAN. r²SCAN's barrier is from single points on the deciding structures, at 520 eV with one mean-value k-point. Those runs were made earlier, and aren't among the times below.", "known_error": "It missed 5 measured barriers in oxides by 0.42 eV on average (at worst 1.16 too low).", "doubts": ["Some of these results are doubtful; see the notes after them."], "barrier_eV": 1.5, "notes_on_the_results": {"doubts": ["If the spin changes on the way, to 0 unpaired electrons, the barrier in r²SCAN could be as low as 1.05 eV, or lower if opposite spins part. The crossing between the spins wasn't calculated.", "If the spin changes on the way, to 0 unpaired electrons, the barrier in HSE06 could be as low as 1.02 eV, or lower if opposite spins part. The crossing between the spins wasn't calculated. That was in the earlier runs, in which HSE06 also relaxed the structures."]}}, {"method": "HSE06", "program": "dft", "how": "r²SCAN's value, plus the change from r²SCAN to HSE06 in self-consistent single points, in 80 sites at 520 eV with one mean-value k-point.", "known_error": "It missed 5 measured barriers in oxides by 0.44 eV on average (at worst 1.17 too low).", "barrier_eV": 1.48}, {"method": "RPA+ on r²SCAN's orbitals", "program": "dft", "how": "r²SCAN's value, plus the change from r²SCAN to exact exchange with random-phase correlation and a local short-range correction, evaluated once on r²SCAN's orbitals. That is for the whole cell of 80 sites at 500 eV, without the cores' correlation, at the one k-point (½, ½, 0).", "known_error": "It missed 5 measured barriers in oxides by 0.47 eV on average (at worst 1.16 too low). Another k-point moved its change by up to 0.24 eV in a test with a small gap, and by 0.03 or less in four others.", "barrier_eV": 1.72, "each_run_with_its_scf": ["19.7 minutes on 32 vCPUs, with 24 GiB", "21.2 minutes on 32 vCPUs, with 24 GiB"]}, {"method": "RPA+ on HSE06's orbitals", "program": "dft", "how": "HSE06's value, plus the change from HSE06 to exact exchange with random-phase correlation and a local short-range correction, evaluated once on HSE06's orbitals. That is for the whole cell of 80 sites at 500 eV, without the cores' correlation, at the one k-point (½, ½, 0).", "known_error": "It missed 5 measured barriers in oxides by 0.47 eV on average (at worst 1.16 too low). Other k-points moved its change by up to 0.05 eV in five hops in Si and Ge.", "barrier_eV": 1.68, "each_run_with_its_scf": ["25.9 minutes on 32 vCPUs, with 36 GiB", "24.6 minutes on 32 vCPUs, with 36 GiB"]}, {"method": "CCSD(T) embedded in RPA+", "program": "dft", "how": "The value in RPA+ on HSE06's orbitals, plus the change when coupled cluster with singles, doubles and perturbative triples replaces it for 44 electrons on and around 1 W, 4 O and 2 Al, in the same cell and at the same k-point. It keeps about 8 to 11 virtual natural orbitals for each occupied one, with an MP2 correction for more. The rest of the crystal stays in RPA+.", "known_error": "It missed 5 measured barriers in oxides by 0.46 eV on average (at worst 1.13 too low). A larger region or more virtual orbitals moved it by up to 0.03 eV in five simple closed-shell hops.", "doubts": ["Some of these results are doubtful; see the notes after them."], "barrier_eV": 1.62, "each_run_with_its_scf_and_rpa": ["53.4 minutes on 32 vCPUs, with 42 GiB", "59.8 minutes on 32 vCPUs, with 41 GiB"], "notes_on_the_results": {"doubts": ["The program warned of embedding_open_shell_cut, as given below."]}}], "warnings_in_those_runs": {"correlation_precision": "With these settings, the correlated method runs partly below double precision.", "embedding_open_shell_cut": "Energy differences, such as spin gaps, can be wrong by several tenths of an eV."}, "structures": {"about": "r²SCAN's places in the smaller cell, in Å, of the atoms near the change, at the minimum and then at the saddle, where like atoms are paired by nearness. The saddle needn't lie beside the minimum, so the arrows needn't show a single hop, and an atom's periodic image may be nearer to the guest than the place that is shown. A star marks CCSD(T)'s region.", "unit_cell_ang": [[5.368, 0.0, 0.0], [-2.684, 4.649, 0.0], [0.0, 0.0, 13.11]], "supercell_ang": [[5.368, 3.099, 8.74], [-5.368, 3.099, 8.74], [0.0, -6.198, 8.74]], "atoms": ["W* 0.00 0.00 0.00 → -0.16 -0.48 0.87", "O* -1.42 -0.79 1.11 → -1.91 -1.16 1.18", "Al* -1.40 -2.43 0.00 → -1.52 -2.53 -0.09", "O* 1.42 0.79 -1.11 → 1.47 0.70 -0.98", "O* 0.09 1.55 1.20 → -0.10 1.53 1.03", "O* -0.09 -1.55 -1.20 → -0.25 -1.34 -1.07", "Al* -1.41 0.81 2.28 → -1.52 0.99 2.38", "O -0.08 -0.09 3.33 → -0.12 -0.08 3.06", "La -4.04 -0.77 1.09 → -4.13 -0.75 1.08", "O 0.10 -3.03 1.05 → 0.08 -2.78 1.05", "La 1.84 -1.07 1.49 → 2.11 -0.96 1.19", "O -2.60 -3.15 1.17 → -2.63 -3.50 0.97", "La -1.33 -2.32 3.28 → -1.38 -2.36 3.29", "La -1.84 1.08 -1.49 → -1.46 0.90 -1.29", "O -2.78 0.05 3.20 → -2.75 0.20 3.42", "O -2.78 -1.62 -1.05 → -2.83 -1.84 -1.19", "O -2.61 1.64 1.03 → -2.70 1.69 1.20", "Al 1.41 -0.81 -2.28 → 1.32 -0.76 -2.13", "Al 1.40 2.44 -0.01 → 1.35 2.28 -0.02", "O -4.01 -2.35 3.31 → -3.88 -2.31 3.22", "O -0.10 3.03 -1.06 → 0.02 2.99 -1.22", "O 2.61 -1.64 -1.03 → 2.67 -1.72 -1.09"]}, "run_times": ["r²SCAN single point, in the DFT code, 2 runs (81 atoms): 16 s each on 16 vCPUs (AMD EPYC).", "HSE06 single point, in the DFT code, 2 runs (81 atoms): 78 to 83 s each on 16 vCPUs (AMD EPYC).", "RPA+ single point on r²SCAN's orbitals, in the DFT code, 2 runs (81 atoms): 1,181 to 1,272 s each on 32 vCPUs (AMD EPYC).", "RPA+ single point on HSE06's orbitals, in the DFT code, 2 runs (81 atoms): 1,478 to 1,555 s each on 32 vCPUs (AMD EPYC).", "CCSD(T) within RPA+ single point on HSE06's orbitals, in the DFT code, 2 runs (81 atoms): 3,207 to 3,589 s each on 32 vCPUs (AMD EPYC)."]}